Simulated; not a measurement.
{"property": "capture of carriers at a defect's level", "host": "monoclinic HfO₂", "formula": "HfO2", "space_group": "P2_1/c", "defect": "In on a site of Hf next to Y on a site of Hf", "symbol": "In_Hf–Y_Hf", "level": "(-1/-2)", "series": ["Capture at the levels of In_Hf–Y_Hf in monoclinic HfO₂", "Capture at the (-1/-2) level of In_Hf in monoclinic HfO₂, alone and with a neighbouring defect", "Capture at the (-1/-2) level of Y_Hf in monoclinic HfO₂, alone and with a neighbouring defect"], "method": "Every value is calculated by DFT, and not measured, in our plane-wave PAW DFT code. Each is under its method's name: the screened hybrid HSE06; DD-r²SCAN, which is r²SCAN with a share of 1/ε∞ = 0.22 of unscreened exact exchange; the middle-range hybrid HISS; or plain r²SCAN, whose gap is too narrow. The cell has 144 sites, on r²SCAN's lattice, with one mean-value k-point and smooth cutoffs centred on 510 eV (HSE06 and HISS) and 540 eV (DD-r²SCAN and r²SCAN). Each charge's start came from a search of many sites, shapes and spins in r²SCAN and HSE06, on an earlier build. HSE06 relaxed those starts. To find two states that a downhill path joins, one charge's structure is then given the other charge and relaxed. Each method relaxed both states at those spins, and followed each along the line through the minima, with closed shells kept unpolarised. Lower electronic states were searched for at both minima's structures, and not at the other points. The points take a looser SCF tolerance than the default, which moved a test's energy by under 0.2 meV. Where the carrier leaves its orbital on the defect, the difference of the two curves is extended as a straight line. Levels have Kumagai and Oba's correction (Phys. Rev. B 89, 195205), and count from that method's own band edges. The ions beyond the cell are added, as a second vibration that a point charge displaces, to the relaxation energies, Huang–Rhys factors, light, barriers and cross-sections. Cross-sections follow Alkauskas, Yan and Van de Walle (Phys. Rev. B 90, 075202), on each method's anharmonic curves. All take HSE06's electron–phonon coupling with the bands within 26 meV of the edge, uncorrected for the cell's charge, and a point charge's Sommerfeld factor at HSE06's harmonic mean mass. That analysis is by our own code. There is no spin–orbit coupling, dispersion term, vibrational entropy or narrowing of the gap by vibrations.", "lab_check": {"result": "This kind missed most of the marks that were set before it was compared with measurements. Only its levels passed. The figures are HSE06's, mostly for Si, Ge and GaN, and no gate oxide or silicon nitride was checked.", "levels": "Passed in HSE06 and DD-r²SCAN, and missed in the other two. 55 of 57 were found, and missed by 0.13 eV on average (10% of the gap), and by up to 0.67. DD-r²SCAN's missed by 0.13, HISS's by 0.18 and r²SCAN's by 0.28. Differences within a host missed by 0.14 eV, which is 90% of their mean size, though those over 0.2 eV had the right sign in 93% of pairs. The only three in oxides (Ga₂O₃ and ZnO) were all about 0.4 eV too shallow (34 to 71% of their depth). HSE06's gaps of GaN and AlN are 8% too narrow, and the other hybrids' 5 to 16% too wide. Oxides' gaps may be further off.", "relaxation_energies": "Missed. 20 were too large by 0.17 eV on average (53% of the measured mean), as an offset and not a factor, and the other hybrids' were larger still. In GaN about 0.07 eV of that comes from how the measured ones are defined. Changes within a host were good to 28%, and those over 0.1 eV had the right sign in 96% of pairs. Ten phonon energies were 37% too low, largely as they leave out the ions beyond the cell.", "light": "Missed. All 16 energies were too low, by 0.45 eV on average (17%; DD-r²SCAN's missed by 12% and HISS's by 11%) and by up to 1.3 in ZnO, though changes over 0.2 eV within a host all had the right sign. Ten widths in GaN were within 11% on average, but their order was unreliable.", "cross_sections": "Missed badly. 30 of 44 got a value. The 16 that release under three times their relaxation energy were off by a median factor of 10, and by up to 10⁵. The other 14 were off by a median factor of about 6,000, and by up to 10¹⁰ or more, nearly all too low, as were all 7 at attractive centres.", "barriers": "Missed. The cross-sections' own had a value for only 11, which missed by 0.02 eV on average, or as much as their size. Of the 16 classical barriers on the curves, 8 were under 0.1 eV, and the rest were 0.12 to 2.3 eV. So a high barrier or a small cross-section here doesn't show that the real capture is slow."}, "known_error": "A random sample, of 69 levels of 25 defects, was repeated in HSE06 in a cell about twice as large, at one k-point. In gaps over 2 eV the levels moved by 0.3% of the gap on average, the relaxation energies by 1.5% of their mean and the barriers by 5% of theirs. In narrower gaps those were 1.3%, 7% and 27%, the last mostly in a few cases. Cross-sections typically moved under twofold, but at worst by over 10⁵ (in Ge). By the later, fuller set of those repeats, about one in nine distances between the minima, and one in seven Huang–Rhys factors, moved by 10% or more. Searching 26 crossings in all coordinates changed their barriers by about 20% of their mean, and lowered 5 by over 0.1 eV. In a small cell, VASP's HSE06 repeated 172 sums of the two relaxation energies to 0.3% of their mean in the wider gaps, and to 0.5% in the narrower. In one more it ended in another electronic state, and was 55% higher. A barrier that rests on an extended curve is rough. Searching 61 defects again, with three times the random moves, found a lower state at 7 of their 183 stable charges (4%).", "definitions": "Q is the mass-weighted distance along the straight line from the higher charge's minimum (x = 0) to the lower's (x = 1). A charge's relaxation energy is its energy at the other's structure above its own minimum. Its phonon energy is from the cell's curvature along Q about that minimum, and its Huang–Rhys factor counts the phonons in its relaxation. A barrier on the curves is the least classical energy at which the two states meet, with the carrier at its band's edge. Tunnelling or a crossing off the line can make a real activation energy far lower, and a repulsive centre's field adds to it. Marcus's is (released − λ)²/4λ, for the mean relaxation energy λ, where the two are within twofold. A capture is inverted if it releases more than the final charge's relaxation energy. Light's energies are vertical ones, between the level and that band's edge. They're given where they lie in the gap and both charges keep the carrier on the defect, and don't show that it glows. A width is at half height, for a Gaussian. It takes one vibration along the line for all those in the cell, and so is narrower than they would give wherever soft and stiff ones both take part. A cross-section is for direct capture by many phonons alone, into one final structure, and is the coefficient over √(3kT/m), with the density-of-states mass. It leaves out capture through excited or hydrogen-like states, other vibrations, Auger capture and light, so a real one can be far larger. The carrier is taken to be in its band, though many oxides trap holes by themselves. A host's atom between the sites, with an empty site beside it, has sometimes just swung aside by about 1 Å, with its bonds whole. A small v is a vacancy.", "notes_with_values_in_HSE06_unless_they_name_another_method": ["In this host HSE06 traps a hole with no defect, about 0.11 eV from its band's edge. So a defect binds one only by as much as its level is deeper than that.", "Some of these results are doubtful; see the notes after them."], "band_gap_eV": {"HSE06": 5.72, "DD-r²SCAN": 6.58, "HISS": 6.58, "r²SCAN": 4.59}, "level_above_valence_band_eV": {"HSE06": 0.9, "DD-r²SCAN": 1.38, "HISS": 1.44, "r²SCAN": 0.24}, "distance_between_the_minima_u½Å": {"HSE06": 3.33, "DD-r²SCAN": 3.46, "HISS": 3.58, "r²SCAN": 2.59}, "longest_move_of_an_atom_Å": {"HSE06": 0.19, "DD-r²SCAN": 0.19, "HISS": 0.2, "r²SCAN": 0.16}, "part_of_each_relaxation_energy_from_ions_beyond_the_cell_eV": 0.28, "states": [{"charge": -1, "net_spin_μB": 1, "structure_in_HSE06": "One In lies on a 7-fold site of Hf, with 7 O at 2.07 to 2.50 Å. One Y lies on a 7-fold site of Hf, with 7 O at 2.16 to 2.34 Å. Those two atoms are 3.44 Å apart.", "relaxation_is_a_rough_one_from_an_extended_curve_in": "HSE06, DD-r²SCAN and r²SCAN", "relaxation_energy_eV": {"HSE06": 1.21, "DD-r²SCAN": 1.26, "HISS": 1.39, "r²SCAN": 0.72}, "phonon_energy_meV": {"HSE06": 27, "DD-r²SCAN": 27, "HISS": 28, "r²SCAN": 20}, "Huang_Rhys_factor": {"HSE06": 38.0, "DD-r²SCAN": 39.0, "HISS": 43.0, "r²SCAN": 26.0}}, {"charge": -2, "net_spin_μB": 0, "structure_in_HSE06": "One Y lies on a 7-fold site of Hf, with 7 O at 2.17 to 2.35 Å. Those two atoms are 3.43 Å apart.", "relaxation_energy_eV": {"HSE06": 1.4, "DD-r²SCAN": 1.48, "HISS": 1.58, "r²SCAN": 1.01}, "phonon_energy_meV": {"HSE06": 30, "DD-r²SCAN": 30, "HISS": 30, "r²SCAN": 30}, "Huang_Rhys_factor": {"HSE06": 41.0, "DD-r²SCAN": 44.0, "HISS": 46.0, "r²SCAN": 27.0}}], "electron_capture": {"reaction": "In_Hf–Y_Hf(-1) + e⁻ → In_Hf–Y_Hf(-2)", "centre": "repulsive", "energy_released_eV": {"HSE06": 4.82, "DD-r²SCAN": 5.2, "HISS": 5.14, "r²SCAN": 4.35}, "Marcus's_barrier_eV": {"HSE06": 2.38, "DD-r²SCAN": "over 2.5", "HISS": 2.26, "r²SCAN": "over 2.5"}, "emitted_light_eV": {"HSE06": 3.42, "DD-r²SCAN": 3.72, "HISS": 3.56, "r²SCAN": 3.33}, "its_width_at_0_K_eV": {"HSE06": 0.56, "DD-r²SCAN": 0.57, "HISS": 0.58, "r²SCAN": 0.56}, "absorbed_light_that_frees_the_carrier_eV": {"HISS": 6.52}, "doubts_on_the_cross_section": "In HSE06 the capture releases over three times its relaxation energy, where one vibration gives far too little, and other routes usually take over. The coupling along the line is very weak, as it is where symmetry forbids it, so other vibrations, or a band just past the edge, may carry the capture.", "direct_multiphonon_cross_section_at_300_K_cm²": {"HSE06": "under 1e-24", "DD-r²SCAN": "under 1e-24", "HISS": "under 1e-24", "r²SCAN": "under 1e-24"}, "in_HSE06": {"coupling_eV_per_u½Å": 0.0006, "coupling_taken_at": "In_Hf–Y_Hf(-1)", "Sommerfeld_factor_at_300_K": 0.009}}, "hole_capture": {"reaction": "In_Hf–Y_Hf(-2) + h⁺ → In_Hf–Y_Hf(-1)", "centre": "attractive", "energy_released_eV": {"HSE06": 0.9, "DD-r²SCAN": 1.38, "HISS": 1.44, "r²SCAN": 0.24}, "barrier_rests_on_an_extended_curve_in": "HSE06, DD-r²SCAN and r²SCAN", "barrier_on_the_curves_eV": {"HSE06": 0.02, "DD-r²SCAN": 0.0, "HISS": 0.0, "r²SCAN": 0.08}, "Marcus's_barrier_eV": {"HSE06": 0.03, "DD-r²SCAN": 0.0, "HISS": 0.0, "r²SCAN": 0.11}, "emitted_light_eV": {"HISS": 0.05}, "absorbed_light_that_frees_the_carrier_eV": {"HSE06": 2.3, "DD-r²SCAN": 2.86, "HISS": 3.01, "r²SCAN": 1.25}, "doubts_on_the_cross_section": "A value over 1.4e-14 cm² passes what s-wave scattering allows at 300 K, so it only shows that the capture is very fast.", "direct_multiphonon_cross_section_at_300_K_cm²": {"HSE06": 6.8e-13, "DD-r²SCAN": 1.7e-12, "HISS": 1.9e-12, "r²SCAN": 5.1e-14}, "its_range_among_the_hybrids_in_decades": 0.4, "in_HSE06": {"coupling_eV_per_u½Å": 0.037, "coupling_taken_at": "In_Hf–Y_Hf(-1)", "Sommerfeld_factor_at_300_K": 30.0, "coefficient_at_300_K_cm³_per_s": 4.5e-06, "cross_section_cm²": {"150 K": 1.3e-12, "450 K": 4.5e-13}, "its_activation_energy_near_300_K_eV": -0.03}}, "agreement_between_methods": {"the_level_lies": {"in the gap's lower half": "HSE06, DD-r²SCAN, HISS and r²SCAN"}, "the_lower_barrier_on_the_curves_is": {"the hole's": "HSE06, DD-r²SCAN, HISS and r²SCAN"}, "the_electron's_capture_is": {"inverted": "HSE06, DD-r²SCAN, HISS and r²SCAN"}, "the_hole's_capture_is": {"not inverted": "HSE06 and r²SCAN", "inverted": "DD-r²SCAN and HISS"}, "range_of_λ_among_the_hybrids_as_percent_of_its_mean": 13}, "atoms_in_HSE06": {"orbital_that_takes_the_carrier": "By Löwdin's projections at x = 0.5 and one k-point, which can make like atoms differ, it has 61% on O12 (mostly p), 11% on O5 (mostly p) and 7% on O16 (mostly p), and 4% on the half of the atoms that is furthest from the defect.", "bonds_and_near_distances_that_change_most_Å_from_-1_to_-2": ["O12–In1 2.498 → 2.246", "O12–Hf1 2.128 → 2.001", "O14–Hf2 2.153 → 2.275", "O15–Hf1 2.106 → 2.197", "O5–Y1 2.315 → 2.224", "Hf2–O12 2.101 → 2.017"], "columns": "atom | place at x = 0, in Å from the defect's middle | move to x = 1, in Å | moments at x = 0 and 1, in μB | Bader charges likewise", "nearest_atoms": ["In1 | 1.11 -1.31 0.15 | -0.01 0.04 0.12 | 0.01 0.00 | 2.04 2.05", "Y1 | -1.11 1.31 -0.15 | -0.01 0.01 -0.01 | 0.00 0.00 | 2.27 2.26", "O1 | 2.85 -2.32 0.62 | 0.03 0.00 -0.06 | 0.02 0.00 | -1.33 -1.34", "O2 | 2.25 0.33 -0.48 | -0.01 0.02 0.00 | 0.00 0.00 | -1.34 -1.34", "O3 | 0.38 -2.77 -1.21 | 0.01 0.02 0.03 | 0.00 0.00 | -1.38 -1.38", "O4 | -2.97 0.26 -0.50 | -0.02 0.00 0.00 | 0.00 0.00 | -1.37 -1.37", "O5 | -0.29 -0.20 1.40 | -0.18 0.03 -0.04 | 0.09 0.00 | -1.35 -1.40", "O6 | -2.35 2.97 0.58 | 0.01 0.00 0.00 | 0.00 0.00 | -1.36 -1.37", "O7 | -0.04 -0.22 -1.48 | 0.00 0.01 0.00 | 0.00 0.00 | -1.39 -1.39", "O8 | -1.93 2.06 -2.15 | -0.01 0.00 -0.02 | 0.00 0.00 | -1.36 -1.36", "O9 | 0.49 2.55 -1.22 | 0.00 0.01 -0.01 | 0.00 0.00 | -1.42 -1.42", "O10 | -0.04 -2.84 1.46 | -0.02 0.00 0.01 | 0.00 0.00 | -1.39 -1.39", "O11 | 0.01 2.48 1.53 | 0.03 -0.01 -0.01 | 0.00 0.00 | -1.41 -1.42", "O12 | 2.00 -0.37 2.29 | -0.11 -0.15 -0.06 | 0.74 0.00 | -0.86 -1.35", "Hf2 | 0.57 1.02 2.93 | 0.08 -0.10 -0.06 | 0.00 0.00 | 2.76 2.76", "O13 | 2.34 -3.10 3.17 | 0.01 -0.06 -0.01 | 0.01 0.00 | -1.36 -1.37", "O14 | -0.47 2.50 4.10 | 0.01 -0.01 -0.01 | 0.00 0.00 | -1.41 -1.41", "O15 | 5.16 -2.79 1.46 | -0.01 0.02 0.00 | 0.00 0.00 | -1.40 -1.41", "O16 | 2.37 2.00 3.15 | 0.00 0.04 0.02 | 0.06 0.00 | -1.33 -1.37"]}, "curves_in_HSE06": {"columns": "x | Q in u½Å | the cell's energy in eV above its own minimum, of In_Hf–Y_Hf(-1) | of In_Hf–Y_Hf(-2). Brackets mark a point that the curve leaves out, as one charge's electrons are changing their state there or before it, and a dash one that wasn't obtained.", "points": ["-1.61 | -5.35 | 2.605 | 7.028", "-1.19 | -3.95 | 1.404 | 5.043", "-0.79 | -2.61 | 0.606 | 3.421", "-0.39 | -1.30 | 0.148 | 2.117", "0.00 | 0.00 | 0.000 | 1.115", "0.25 | 0.83 | 0.057 | 0.636", "0.50 | 1.66 | 0.221 | 0.287", "0.75 | 2.49 | (0.454) | 0.073", "1.00 | 3.33 | (0.552) | 0.000", "1.35 | 4.48 | (0.718) | 0.147", "1.70 | 5.65 | (1.168) | 0.611", "2.05 | 6.82 | (1.951) | 1.414", "2.40 | 7.99 | (3.131) | 2.619"]}, "host_crystal": {"primitive_cell_Å": ["5.1136 0.0000 -0.0068", "0.0000 5.1816 0.0000", "-0.8647 0.0000 5.2237"], "supercell_matrix": [[-1, 2, -1], [1, 2, 1], [2, -1, -1]], "nearest_image_Å": 12.4, "means_over_directions_in_r²SCAN": {"optical_permittivity": 4.55, "static_permittivity": 17.6, "mean_longitudinal_optical_phonon_meV": 83}, "masses_of_one_band_and_valley_in_HSE06": {"electron": {"density_of_states": 1.6, "harmonic_mean": 1.3}, "hole": {"density_of_states": 3.1, "harmonic_mean": 2.7}}}, "notes_on_the_results": {"notes_with_values_in_HSE06_unless_they_name_another_method": ["In_Hf–Y_Hf(-1) is never the lowest charge (a negative U), by at least 0.35 eV: 0 and -2 are equal at 1.19 eV from the valence band's edge.", "This In_Hf–Y_Hf(-2) lies 0.05 eV above the lowest that was found at that charge. The level between the two charges' lowest states is at 0.85 eV from the valence band's edge.", "In the search for starts this pair at -2 lay above its separated parts at every Fermi level, so there it isn't bound, and would last only while they can't move.", "In HSE06 the carrier changes its orbital on the defect between the minima. The curves keep to one orbital, so barriers beyond that change are less sure."]}, "run_times": ["HSE06 relaxation and search for lower electronic states in our DFT code, 3 runs (144 atoms): 29 to 46 s each on one H100.", "HSE06 in our DFT code: both charges' relaxations, the points of both curves, and the searches for lower electronic states (144 atoms): 300 s on one H100.", "HSE06 relaxation of the perfect supercell, and band edges in the primitive cell, in our DFT code (144 atoms): 19 s on one H200.", "HSE06 electron–phonon couplings with the band edges in our DFT code (144 atoms): 197 s on one H100.", "DD-r²SCAN in our DFT code: both charges' relaxations, the points of both curves, and the searches for lower electronic states (144 atoms): 353 s on one H100.", "DD-r²SCAN relaxation of the perfect supercell, and band edges in the primitive cell, in our DFT code (144 atoms): 17 s on one H200.", "HISS in our DFT code: both charges' relaxations, the points of both curves, and the searches for lower electronic states (144 atoms): 385 s on one H100.", "HISS relaxation of the perfect supercell, and band edges in the primitive cell, in our DFT code (144 atoms): 49 s on one H200.", "r²SCAN in our DFT code: both charges' relaxations, the points of both curves, and the searches for lower electronic states (144 atoms): 1,267 s on 32 vCPUs (Intel Xeon 6975P-C).", "r²SCAN relaxation of the perfect supercell, and band edges in the primitive cell, in our DFT code (144 atoms): 20 s on 32 vCPUs (AMD EPYC)."]}